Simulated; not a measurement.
{"film": "amorphous Ga–Zn oxide (Ga:Zn = 1:1)", "defect": "an oxygen vacancy", "series": "Oxygen vacancies in amorphous Ga–Zn oxide (Ga:Zn = 1:1), from site to site", "method": "Plane-wave PAW DFT in our DFT code, at the one k-point (¼, ¼, ¼) and at the film's own fixed lattice. r²SCAN found the structures, with the middle of a smooth cutoff at 330 eV in the searches and then at 540 eV. HSE06, DD-PBE0 and HISS are single points at those structures, at 510 eV. DD-PBE0 has 1/ε∞ = 0.306 of exact exchange, by the film's calculated ε∞, and HISS is a double range-separated hybrid. An even number of electrons was relaxed without spin, and then tested for a lower magnetic state in r²SCAN, but in the hybrids only at saddles with a narrow gap. \"HSE06, relaxed\" is no single point, but has each structure converged again in HSE06. At each charge DFT relaxed starting structures about the site, and for a full shell that stayed there a learned potential proposed more. The lowest form at the site was taken, which needn't be the lowest in the cell. Where hops were searched, it then settled, step by step, into any lower minimum that it reaches with its electrons kept, either over less than 0.2 eV or, if that minimum is no hop away, by a way no higher than its lowest hop. Values are for the settled form unless they say otherwise. A vacancy lies at that O site of the perfect film which is left over when all O are matched to those by the least movement, so it can move while trapped electrons stay on some of the same metals. An ionised one often settles at another site, and its main level then includes that move. Annealing, which wasn't done, would let an ionised one find lower sites and the glass close up further about it, and so raise its levels. A formation energy has the Fermi level at the conduction edge, counts O from ½O₂ and H from ½H₂ at rest, and has Kumagai and Oba's correction for a charge's images. A level (q/q′) is the Fermi level at which those charges tie. Levels are counted from the same method's conduction edge in the perfect cell, with its atoms at rest, so a negative one is in the gap and a positive one in the band. That edge is at Γ, from a 2×2×2 mesh. Electrons that spread over more than a quarter of the atoms are the band's, and give no value. Atoms' shares and charges, lengths and harmonic wavenumbers are r²SCAN's. A free energy adds the ideal gas and three modes for each atom that comes or goes, and no other change in the film's vibrations or edges. To see whether the glass itself had relaxed, each full shell's form was undone, with any missing O put back in the best of up to 25 holes. A form one hop away wasn't, and may include such a gain. It's the end of one of the lowest few hops, and others may end lower. In, Ga and Zn count as bonded to O within 2.65, 2.35 and 2.5 Å, and to H within 2.45, 2.2 and 2.25. A bond to O is broken or made if it passes that by 0.15 Å on both sides. Coordinates are in Å from the O, the vacant site, the H or the middle of two H.", "film's_making": "The film is modelled by 8 cubic, periodic and stoichiometric cells of 162 atoms, with no surface and no hydrogen of their own. A learned potential cooled each from a melt, at 10 K/ps from 1,900 to 700 K, at no pressure. r²SCAN relaxed the cells to zero pressure, though a cube keeps a shear stress of about 1 GPa, and aged them: it put a vacancy (neutral, and +2) or a proton at each O, or a hydride beside each metal atom, relaxed, undid that and relaxed again, and kept any form that was over 0.04 eV lower with no O–O or metal–metal bond. A wider search can still find lower ones. A sputtered or ALD film isn't made so, and its structure may differ.", "known_errors": "At 34 sites r²SCAN's search was repeated with twice the effort and another seed. Of their 60 forms, 49 kept their energy within 0.05 eV. Seven came out lower, by up to 0.4 eV (about 30% of r²SCAN's gap), and four higher, by up to 0.75. Forms in five compositions were relaxed again in cells eight times as large, in r²SCAN at the lower cutoff and with no new search. Some bare vacancies then gave their electrons to the band, and fell by 0.4 to 1.5 eV (30% of r²SCAN's gap or more), so the small cell can hold forms that a film wouldn't. They were all three neutral ones whose filled level lay within 0.3 eV of the conduction edge, three of 13 from there to 0.7, and seven of nine at +1 within 0.6, but none of 13 deeper forms. With electrons kept at the defect, 39 levels moved by 0.05 eV (root mean square; 4% of that gap), and 81 formation energies by 0.06, but 20 others, in which more than five atoms move over 0.5 Å, by 0.18 (15%). At the same structures, 16 r²SCAN levels differed in VASP by 0.04 eV, and 40 formation energies by 0.07 (root mean squares; 3 and 5% of the gap). From each method's conduction edge, 29 levels lay on average 0.57 eV higher in r²SCAN than in the RPA with G₀W₀'s edge, and 0.40 higher in HSE06 (19 and 14% of G₀W₀'s gap). DD-PBE0's and HISS's differed from the RPA's by 2 and 5% of it (root mean squares), though their gaps are 17% wider. Where the ionised vacancy barely stays at its site, how far it settles depends on the search. ", "lab_check": "We found no measured thermodynamic level or formation energy of this defect in an amorphous film, so those and their trends with composition are unchecked. In crystalline ZnO, each method makes the vacancy deep, with no stable +1 charge, as is observed. Its filled level's depth there was 32% (1.0 eV) less than its absorption peak's energy in HSE06, which misses our bar of 0.8 eV, and 9 to 11% less in DD-PBE0 and HISS. With no bar set, 53 neutral vacancies' filled levels in amorphous InGaZnO₄ were compared with the mean optical depths of states in two sorts of transistor, which were put down to vacancies only by comparison with DFT. On average HSE06's were 17 and 31% too shallow, DD-PBE0's 36 and 13% too deep, and HISS's within 15%. HSE06's gap of amorphous InGaZnO₄ is 21% under measured ones, and DD-PBE0's and HISS's are 8 to 9% over.", "cell": {"atoms": "Ga36 Zn36 O90", "side_Å": 12.61, "film's_density_g/cm³": 5.17}, "site": "cell 1, site 118 (Ga2Zn), an O that was chosen at random, apart from its cell's others", "that_O_in_the_perfect_film": {"its_metals_(and_how_many_O_each_has)": "Ga at 1.83 Å (4 O), Ga at 1.88 Å (4 O), Zn at 1.98 Å (4 O)", "Bader_charge_e": -1.31, "electron's_potential_energy_over_the_mean_at_O_eV": -0.1, "atoms_within_3.5_Å_xyz": "O 0.00 0.00 0.00; Ga 0.46 0.44 1.71; Ga -0.33 -1.74 -0.60; Zn -0.85 1.37 -1.16; O -1.48 -2.33 0.77; O 1.33 -2.40 -1.22; O -1.62 -1.61 -1.98; O 2.29 0.74 1.91; O -0.26 -0.72 2.98; O -0.27 2.05 2.28; O -2.79 1.05 -0.89; O -0.39 0.77 -3.05; O 2.37 0.09 -2.23; O -0.61 3.17 -0.52"}, "cell's_gap_eV": {"r²SCAN": 1.7, "HSE06": 2.92, "DD-PBE0": 4.19, "HISS": 3.87, "HSE06, relaxed": 2.95}, "calculated_static_permittivity_in_the_correction": 10.8, "charges": [{"charge": "+2", "starting_structures": "28, of which 1 went to another place or bonding", "film's_change": {"furthest_move": "Ga by 1.34 Å", "move_over_0.5_Å": "3 Ga, 2 Zn and 1 O", "bonds_broken": "1 Zn–O", "bonds_made": "3 Ga–O and 3 Zn–O"}, "atoms_within_3.5_Å_xyz": "Zn -1.14 1.83 -1.55; Ga -0.40 -2.56 -0.76; O -1.41 -2.34 0.78; O -2.74 0.99 -0.85; O -1.57 -1.73 -2.01; O 1.40 -2.46 -1.29; O -0.41 2.15 2.25; Ga 0.71 0.91 2.92; O 2.32 0.75 2.00; O -0.44 0.80 -3.10; O 2.33 0.11 -2.31; O -0.23 -0.65 3.22; O -0.50 3.30 -0.57", "formation_energy_eV": {"r²SCAN": 4.3, "HSE06": 4.74, "DD-PBE0": 5.85, "HISS": 5.83, "HSE06, relaxed": 4.74}, "of_which_the_images'_correction_in_r²SCAN_eV": 0.5}, {"charge": "+1", "starting_structures": "4, of which 2 gave electrons to the conduction band", "trapped_electrons": {"of_the_highest_filled_level": "Ga with 3 O has 47% (and gains 0.60 e)"}, "film's_change": {"furthest_move": "Ga by 0.88 Å", "move_over_0.5_Å": "1 Ga and 1 Zn", "bonds_made": "1 Ga–O and 1 Zn–O"}, "trapped_electrons'_Kohn–Sham_level_eV": {"r²SCAN": -1.06, "HSE06": -1.7, "DD-PBE0": -2.82, "HISS": -2.32, "HSE06, relaxed": -1.7}, "formation_energy_eV": {"r²SCAN": 4.89, "HSE06": 5.07, "DD-PBE0": 5.64, "HISS": 5.71, "HSE06, relaxed": 5.08}, "of_which_the_images'_correction_in_r²SCAN_eV": 0.13}, {"charge": "0", "starting_structures": "28, of which 3 gave electrons to the conduction band", "trapped_electrons": {"of_the_highest_filled_level": "Ga with 3 O has 27% (and gains 0.80 e), Zn with 3 O has 20% (and gains 0.43 e)", "closest_of_those_metals": "Ga–Zn at 2.51 Å, against 3.29 in the perfect film"}, "film's_change": {"furthest_move": "Ga by 0.79 Å", "move_over_0.5_Å": "1 Ga and 1 Zn", "bonds_broken": "1 Zn–O", "bonds_made": "1 Ga–O"}, "atoms_within_3.5_Å_xyz": "Zn -0.74 1.18 -0.72; Ga 0.34 0.52 1.45; Ga -0.44 -2.51 -0.79; O -1.49 -2.37 0.73; O -0.27 -0.65 2.89; O 2.21 0.75 1.86; O -2.72 1.01 -0.81; O -1.58 -1.65 -2.07; O 1.36 -2.48 -1.32; O -0.40 0.87 -2.97; O 2.32 0.10 -2.17; O -0.22 2.14 2.35; O -0.68 3.19 -0.51", "trapped_electrons'_Kohn–Sham_level_eV": {"r²SCAN": -1.3, "HSE06": -2.03, "DD-PBE0": -3.14, "HISS": -2.62, "HSE06, relaxed": -2.03}, "formation_energy_eV": {"r²SCAN": 4.22, "HSE06": 4.07, "DD-PBE0": 4.16, "HISS": 4.47, "HSE06, relaxed": 4.06}, "a_lower_form_one_hop_away": {"hop": "the vacancy moves", "barrier_in_r²SCAN_eV": 2.04, "formation_energy_eV": {"r²SCAN": 3.45, "HSE06": 3.22, "DD-PBE0": 3.28, "HISS": 3.42, "HSE06, relaxed": 3.21}}}], "level_(+2/0)_from_the_conduction_edge_eV": {"r²SCAN": -0.04, "HSE06": -0.33, "DD-PBE0": -0.84, "HISS": -0.68, "HSE06, relaxed": -0.34}, "that_level_with_the_lower_forms_one_hop_away_eV": {"r²SCAN": -0.42, "HSE06": -0.76, "DD-PBE0": -1.28, "HISS": -1.21, "HSE06, relaxed": -0.76}, "stable_charge_at_the_conduction_edge,_before_any_hop": {"r²SCAN": "0", "HSE06": "0", "DD-PBE0": "0", "HISS": "0", "HSE06, relaxed": "0"}, "those_methods_agree_on_it": true, "levels_with_every_charge_at_the_chosen_site_eV": {"(+2/+1)": {"r²SCAN": 0.59, "HSE06": 0.33, "DD-PBE0": -0.21, "HISS": -0.12, "HSE06, relaxed": 0.34}, "(+1/0)": {"r²SCAN": -0.67, "HSE06": -1.0, "DD-PBE0": -1.48, "HISS": -1.24, "HSE06, relaxed": -1.02}}, "correlation_energy_U_there,_the_second_electron's_level_less_the_first's_eV": {"r²SCAN": -1.26, "HSE06": -1.33, "DD-PBE0": -1.27, "HISS": -1.12, "HSE06, relaxed": -1.37}, "note_on_the_runs": "A run of rough relaxations has up to four, with the time of all and the steps of the longest.", "run_times": ["rough r²SCAN relaxations of a search, in our DFT code, 28 runs (161 to 162 atoms): 52 to 1,720 s each on 4 vCPUs (AMD EPYC, Intel Xeon).", "relaxations with a learned potential, and not DFT, 2 runs (161 atoms): 4 to 5 s each on one shared H100.", "r²SCAN relaxation and single point, in our DFT code, 4 runs (161 to 162 atoms): 132 to 249 s each on 8 vCPUs (AMD EPYC, Intel Xeon).", "single points in HSE06, DD-PBE0, HISS, with the search for lower states, in our DFT code, 4 runs (161 to 162 atoms): 41 to 74 s each on one H100.", "HSE06 relaxation and single point, in our DFT code, 4 runs (161 to 162 atoms): 27 to 39 s each on one H100.", "the molecule O₂ in each method, in our DFT code (2 atoms): 79 s on one H200.", "r²SCAN force constants by finite differences, in our DFT code (162 atoms): 475 s on 8 vCPUs (Intel Xeon).", "single points in r²SCAN, HSE06, DD-PBE0, HISS, with the search for lower states, in our DFT code (162 atoms): 133 s on one H100.", "single points in HSE06, with the search for lower states, in our DFT code (162 atoms): 36 s on one H100."]}